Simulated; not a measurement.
{"film": "amorphous In–Ga–Zn oxide (In:Ga:Zn = 3:1:2)", "defect": "none", "method": "Plane-wave PAW DFT in VASP 6.6.1, with the potentials In_d, Ga_d_GW, Zn, O and H, at 450 eV, in a periodic amorphous cell of about 72 metal atoms, made self-consistent at the one k-point (¼, ¼, ¼). Each run begins with a rough one in PBEsol, which in a charged cell gives a BRMIX warning, as it starts from neutral atoms. Every run is a single point at a structure that r²SCAN relaxed in our DFT code, in a cell that a learned potential had quenched. r²SCAN and LAK are meta-GGAs, and HSE06 is a screened hybrid. A shift is a core electron's binding energy, as XPS sees it, less its element's mean in the perfect cell. An initial-state shift has no hole, and is that of the depth of r²SCAN's 1s level, for the metals too. A shift with the hole comes from the cost in total energy of taking an electron from one atom's O 1s, In 3d, Ga 2p or Zn 2p shell and out of the cell, while the valence electrons relax, without spin, and the atoms and the other core electrons are held. That cost less the 1s level's depth is set against its mean over eight O, or two atoms of that metal, drawn at random from the perfect cell, and the difference is added to the initial-state shift. So a cell's drawn atoms of one element have the same mean shift in every method, and the methods' agreement on the metals is partly by construction. The crystals were relaxed in r²SCAN in VASP, and then run likewise. In, Ga and Zn count as bonded to O within 2.65, 2.35 and 2.5 Å, and to H within 2.45, 2.2 and 2.25, and H to O within 1.3.", "film's_making": "The film is modelled by 7 cubic, periodic and stoichiometric cells of 168 atoms, with no surface and no hydrogen of their own. A learned potential cooled each from a melt, at 10 K/ps from 1,900 to 700 K, at no pressure. 1 more of this film's cells was dropped for beginning to crystallise. r²SCAN relaxed the cells to zero pressure, though a cube keeps a shear stress of about 1 GPa, and aged them: it put a vacancy (neutral, and +2) or a proton at each O, or a hydride beside each metal atom, relaxed, undid that and relaxed again, and kept any form that was over 0.04 eV lower with no O–O or metal–metal bond. A wider search can still find lower ones. A sputtered or ALD film isn't made so, and its structure may differ.", "known_errors": "An initial-state shift can have the wrong sign beside a defect: in our first 450 or so defects, r²SCAN's hole added 0.4 to 1.0 eV at a hydroxyl, and took 0.3 to 1.0 eV from a metal with trapped electrons, 0.2 ± 0.1 from a hydride's metal and 0.1 ± 0.2 from an O beside a vacancy. Beside a charged defect that was alone, with no free carriers, the shifts would be roughly 0.2 eV higher for each positive charge and lower for each negative one, which can be 100% of them, and that isn't added. The few drawn atoms leave the zero of the shifts with a hole unsure by about 0.04 eV, or 8% of a shift of 0.5 eV. In five defects' cells, a cutoff of 600 eV or four k-points moved r²SCAN's shifts by at most 0.01 eV, or 2% of their mean size. Between gases, such shifts were within about 5% of those of PySCF with all electrons, though each metal had only two or three gases. No larger cell was tried, and no second code has repeated a film.", "lab_check": "Against hydroxyls' measured O 1s shifts in eight crystalline hydroxides and oxyhydroxides, r²SCAN's were 14% (0.16 eV) off on average, mostly too small, which passes our bar of 25%. LAK's and HSE06's were 12% off. In amorphous InGaZnO₄, ZnGa₂O₄ and ZnAl₂O₄, seven separations of O 1s from a metal's line, less the same in that metal's own oxide, were 92% (0.23 eV) off in r²SCAN, which misses that bar, though the sources themselves scatter by 0.1 to 0.3 eV. The shifts of metal–metal bonds in GaSe and InSe had the right sign and were 33% too small, but are too few for a test. No shift at a vacancy or a hydride was checked.", "series": "XPS shifts: perfect cells of amorphous In–Ga–Zn oxide (In:Ga:Zn = 3:1:2)", "cell": {"name": "cell 1", "atoms": "In36 Ga12 Zn24 O96", "side_Å": 12.97, "film's_density_g/cm³": 6.19}, "atoms": [{"line": "In 3d of atom 20", "neighbours": "O at 2.05, 2.06, 2.19, 2.30 and 2.32 Å; nearest metal Zn at 2.94 Å", "initial-state_shift_in_r²SCAN_eV": 0.31, "shift_with_the_hole_eV": {"r²SCAN": 0.29, "LAK": 0.29, "HSE06": 0.29}}, {"line": "In 3d of atom 24", "neighbours": "O at 1.99, 2.15, 2.16, 2.17 and 2.24 Å; nearest metal Ga at 2.98 Å", "initial-state_shift_in_r²SCAN_eV": 0.23, "shift_with_the_hole_eV": {"r²SCAN": 0.24, "LAK": 0.25, "HSE06": 0.25}}, {"line": "Ga 2p of atom 36", "neighbours": "O at 1.87, 1.90, 1.93, 1.95 and 2.11 Å; nearest metal Zn at 3.03 Å", "initial-state_shift_in_r²SCAN_eV": -0.19, "shift_with_the_hole_eV": {"r²SCAN": -0.22, "LAK": -0.21, "HSE06": -0.23}}, {"line": "Ga 2p of atom 38", "neighbours": "O at 1.82, 1.87, 1.90, 2.01 and 2.12 Å; nearest metal Zn at 2.84 Å", "initial-state_shift_in_r²SCAN_eV": 0.0, "shift_with_the_hole_eV": {"r²SCAN": 0.03, "LAK": 0.02, "HSE06": 0.04}}, {"line": "Zn 2p of atom 52", "neighbours": "O at 1.89, 1.99, 2.02 and 2.06 Å; nearest metal Zn at 2.90 Å", "initial-state_shift_in_r²SCAN_eV": 0.26, "shift_with_the_hole_eV": {"r²SCAN": 0.19, "LAK": 0.18, "HSE06": 0.2}}, {"line": "Zn 2p of atom 55", "neighbours": "O at 1.92, 2.00, 2.10, 2.14 and 2.21 Å; nearest metal Ga at 2.97 Å", "initial-state_shift_in_r²SCAN_eV": -0.45, "shift_with_the_hole_eV": {"r²SCAN": -0.38, "LAK": -0.37, "HSE06": -0.39}}, {"line": "O 1s of atom 96", "neighbours_(and_how_many_O_each_metal_has)": "Zn at 2.00 Å (4 O), Zn at 2.00 Å (4 O), Ga at 2.09 Å (5 O), In at 2.16 Å (6 O)", "initial-state_shift_in_r²SCAN_eV": -0.14, "shift_with_the_hole_eV": {"r²SCAN": -0.15, "LAK": -0.19, "HSE06": -0.18}}, {"line": "O 1s of atom 104", "neighbours_(and_how_many_O_each_metal_has)": "Zn at 1.97 Å (4 O), In at 2.10 Å (6 O), In at 2.16 Å (5 O), In at 2.31 Å (5 O)", "initial-state_shift_in_r²SCAN_eV": -0.19, "shift_with_the_hole_eV": {"r²SCAN": -0.2, "LAK": -0.21, "HSE06": -0.21}}, {"line": "O 1s of atom 117", "neighbours_(and_how_many_O_each_metal_has)": "Ga at 1.85 Å (4 O), Zn at 2.04 Å (4 O), In at 2.19 Å (6 O)", "initial-state_shift_in_r²SCAN_eV": -0.28, "shift_with_the_hole_eV": {"r²SCAN": -0.17, "LAK": -0.14, "HSE06": -0.2}}, {"line": "O 1s of atom 128", "neighbours_(and_how_many_O_each_metal_has)": "Ga at 1.87 Å (4 O), Zn at 1.96 Å (4 O), Zn at 2.04 Å (4 O), In at 2.17 Å (5 O)", "initial-state_shift_in_r²SCAN_eV": 0.48, "shift_with_the_hole_eV": {"r²SCAN": 0.67, "LAK": 0.66, "HSE06": 0.68}}, {"line": "O 1s of atom 135", "neighbours_(and_how_many_O_each_metal_has)": "Zn at 1.94 Å (5 O), In at 2.12 Å (5 O), In at 2.31 Å (6 O), In at 2.33 Å (6 O)", "initial-state_shift_in_r²SCAN_eV": 0.28, "shift_with_the_hole_eV": {"r²SCAN": 0.21, "LAK": 0.21, "HSE06": 0.21}}, {"line": "O 1s of atom 138", "neighbours_(and_how_many_O_each_metal_has)": "In at 2.08 Å (5 O), In at 2.10 Å (5 O), In at 2.16 Å (5 O)", "initial-state_shift_in_r²SCAN_eV": -0.08, "shift_with_the_hole_eV": {"r²SCAN": -0.25, "LAK": -0.26, "HSE06": -0.23}}, {"line": "O 1s of atom 152", "neighbours_(and_how_many_O_each_metal_has)": "Ga at 1.93 Å (5 O), In at 2.13 Å (6 O), In at 2.16 Å (6 O), Zn at 2.31 Å (5 O)", "initial-state_shift_in_r²SCAN_eV": -0.04, "shift_with_the_hole_eV": {"r²SCAN": 0.0, "LAK": 0.01, "HSE06": -0.01}}, {"line": "O 1s of atom 163", "neighbours_(and_how_many_O_each_metal_has)": "In at 2.10 Å (5 O), In at 2.19 Å (5 O), In at 2.20 Å (6 O), In at 2.22 Å (6 O)", "initial-state_shift_in_r²SCAN_eV": 0.29, "shift_with_the_hole_eV": {"r²SCAN": 0.23, "LAK": 0.25, "HSE06": 0.26}}], "initial-state_shifts_of_all_its_atoms_in_r²SCAN_eV": {"In": {"atoms": 36, "standard_deviation": 0.3, "least": -0.6, "most": 0.78, "mean_by_neighbours,_where_three_or_more_have_them": {"the 19 with 5 O": 0.02, "the 15 with 6 O": -0.06}}, "Ga": {"atoms": 12, "standard_deviation": 0.24, "least": -0.44, "most": 0.36, "mean_by_neighbours,_where_three_or_more_have_them": {"the 9 with 4 O": -0.02, "the 3 with 5 O": 0.06}}, "Zn": {"atoms": 24, "standard_deviation": 0.26, "least": -0.46, "most": 0.67, "mean_by_neighbours,_where_three_or_more_have_them": {"the 21 with 4 O": 0.05, "the 3 with 5 O": -0.34}}, "O": {"atoms": 96, "standard_deviation": 0.34, "least": -0.74, "most": 0.81, "mean_by_neighbours,_where_three_or_more_have_them": {"the 3 with Ga2Zn": 0.15, "the 10 with In2Ga": -0.17, "the 6 with In2GaZn": 0.16, "the 6 with In2Zn": -0.45, "the 8 with In2Zn2": 0.09, "the 5 with In3": -0.19, "the 3 with In3Ga": -0.08, "the 21 with In3Zn": 0.08, "the 6 with In4": 0.03, "the 3 with InGa2": 0.46, "the 8 with InGaZn": -0.14, "the 7 with InGaZn2": 0.25, "the 3 with InZn2": -0.38, "the 3 with InZn3": -0.32}}}, "mean_binding_energy_of_O_1s_less_a_metal_line's,_less_the_same_in_its_crystalline_oxide_eV": {"In 3d, against In₂O₃": {"r²SCAN": -0.04, "LAK": -0.05, "HSE06": -0.08}, "Ga 2p, against β-Ga₂O₃": {"r²SCAN": -0.44, "LAK": -0.44, "HSE06": -0.43}, "Zn 2p, against ZnO": {"r²SCAN": -0.46, "LAK": -0.45, "HSE06": -0.4}}, "mean_seconds_for_one_hole_on_16_vCPUs,_with_the_last_two_starting_from_r²SCAN's_orbitals": {"the start in PBEsol": 255, "r²SCAN": 414, "LAK": 554, "HSE06": 2589}, "run_times": ["r²SCAN ground state, with core levels and field gradients, in VASP (168 atoms): 529 s on 16 vCPUs (AMD EPYC).", "single points with a core hole in r²SCAN, then LAK, then HSE06, in VASP, 14 runs (168 atoms): 2,834 to 5,099 s each on 16 vCPUs (AMD EPYC, Intel Xeon).", "LAK ground state, with core levels and field gradients, in VASP (168 atoms): 781 s on 16 vCPUs (AMD EPYC).", "HSE06 ground state, with core levels and field gradients, in VASP (168 atoms): 2,502 s on 16 vCPUs (Intel Xeon)."]}